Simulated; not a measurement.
{"formula": "Ag3In(AsO4)2", "space_group": "C2/m", "property": "spin–orbit splittings at the band edges", "method": {"name": "r²SCAN with spin–orbit coupling", "program": "dft", "known_error": "In our tests on 11 semiconductors with no atom heavier than tellurium, r²SCAN's split-off energies were typically 5% under the measured ones (in Carrier and Wei, arXiv:cond-mat/0403409), while its gaps are usually too narrow, and its spin splittings have had only one test against measurement (Sakano et al., arXiv:1205.3005)."}, "notes": ["The bands, and so the gap, were made self-consistent with spin–orbit coupling, with no atom moved.", "The crystal has an inversion, which with time reversal keeps every level twofold, so no band's spins are split.", "Coordinates of k are in the reciprocal axes of the conventional cell.", "The remaining notes are on the crystal's structure and ground state.", "r²SCAN puts Cu's and Ag's filled d levels too high, so such a compound's gap is typically 0.8 to 1.5 eV too narrow, and can close."], "values": {"r²SCAN_gap_without_the_coupling_eV": 0.84, "r²SCAN_gap_with_the_coupling_eV": 0.81, "valence_top_at": "near k = (0, 0.5, 0.5)", "conduction_bottom_at": "Γ", "valence_spin_splitting_meV": 0, "valence_spin_splitting_coefficient_α_eV_Å": 0, "conduction_spin_splitting_meV": 0, "conduction_spin_splitting_coefficient_α_eV_Å": 0}, "structure": {"cell": {"a": 9.048, "b": 5.743, "c": 7.259, "beta": 92.7}, "sites": [["Ag", "2a", 0, 0, 0], ["Ag", "4i", 0.3215, 0, 0.8123], ["In", "2c", 0, 0, 0.5], ["As", "4i", 0.3443, 0, 0.2963], ["O", "4i", 0.2388, 0, 0.4816], ["O", "4i", 0.2386, 0, 0.1002], ["O", "8j", 0.0391, 0.2657, 0.7072]], "relaxed_in": "r²SCAN", "starting_structure": "a calculated one, made by putting other elements into a structure from the Materials Project or the Crystallography Open Database and relaxing it with the learned potential PET-OMat"}, "ground_state": {"method": "r²SCAN", "program": "dft", "energy_above_hull_meV_per_atom": 10, "magnetic_order": "none"}, "notes_on_the_results": {"notes": ["Without the coupling, neither edge is a threefold level that lies clear of the other bands, so no split-off energy is given."]}, "run_times": {"this_property": ["r²SCAN+SOC single point with band energies (14 atoms, 75 k-points, with a search for the band edges over many further k-points): 14 s on 16 vCPUs (AMD EPYC)."]}}